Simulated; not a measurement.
{"formula": "Ti4MnRu3", "space_group": "P4/mmm", "property": "optical response and colour of a metal", "method": {"name": "r²SCAN", "program": "dft", "known_error": "In our tests on 21 metals, its reflectance near 633 nm missed the measured one by 4 percentage points in the median, but by 19 to 28 in copper, TiN and AuAl₂, and in an earlier test by 38 in VN."}, "notes": ["The spectrum is that of independent particles, without local fields or spin–orbit coupling. The free electrons' damping isn't calculated, but taken as 0.1 eV. The transitions between bands are smeared by 0.1 eV, and their lifetimes, which would smooth peaks and dips, are left out.", "A reflectance is a flat surface's at normal incidence, and the colour is that of its mirror reflection in daylight. They and ε are means over polarisations. The film is free-standing and has that mean ε, and the sunlight is AM1.5G. The sphere is far smaller than the wavelength, and a value for a range is a mean over photon energy.", "These are the figures of the magnetic order that is given, and can change much with that order. The plasma energy and colour can be far off if the moments are false.", "The lowest plasmon is taken as the first energy at which ε₁ rises through zero with an ε₂ under 2, or under 5 if that zero is sharp. The strongest peak of energy loss can lie far higher. Over 8 eV ε₁ often grazes zero, so the plasmon can be many eV wide, and another zero could have counted. Its energy hasn't been tested against measurement.", "The remaining notes are on the crystal's structure and ground state.", "r²SCAN can give a metal moments that are too large, or that the real one lacks, and can choose the wrong order."], "caution": "The crystal's structure or ground state is in some doubt; see the notes after the results.", "structure": {"cell": {"a": 3.058, "c": 12.287}, "sites": [["Ti", "2g", 0, 0, 0.1259], ["Ti", "2g", 0, 0, 0.3748], ["Mn", "1c", 0.5, 0.5, 0], ["Ru", "1d", 0.5, 0.5, 0.5], ["Ru", "2h", 0.5, 0.5, 0.2503]], "relaxed_in": "r²SCAN", "starting_structure": "a calculated one from the Alexandria database"}, "values": {"unscreened_plasma_energy_of_free_electrons_eV": 3.71, "least_unscreened_plasma_energy_over_polarisations_eV": 2.56, "polarisation_of_plasmon_and_onset": "across c", "lowest_plasmon_eV": 10.71, "interband_onset_eV": null, "reflectance_percent": {"450 nm": 56, "550 nm": 56, "633 nm": 56, "650 nm": 56}, "permittivity_at_633_nm": {"ε1": 14, "ε2": 31}, "interband_ε2": {"0.5 eV": 54, "0.75 eV": 33, "1 eV": 29, "1.25 eV": 27, "1.5 eV": 26, "2 eV": 31, "3 eV": 28, "5 eV": 14}, "colour_CIELAB": {"L*": 80, "a*": 1, "b*": 0, "C*": 1}, "sunlight_absorbed_by_an_opaque_piece_percent": 43, "daylight_through_a_10_nm_film_percent": 14, "width_of_hyperbolic_range_eV": 0.0, "absorption_of_a_small_sphere_in_water_um2_per_um3": {"400 to 700 nm": 7.8, "700 to 1350 nm": 3.8}, "mean_interband_ε2_from_800_to_2500_nm": 32}, "ground_state": {"method": "r²SCAN", "program": "dft", "energy_above_hull_meV_per_atom": 5, "magnetic_order": "ferrimagnetic", "kind_of_order_is_decided_in_this_method": false}, "notes_on_the_results": {"notes": ["The free electrons' plasma energy is 3.71 eV (4.2 across c and 2.6 along c). The plasmon is given for light polarised across c, where the crystal conducts best. That polarisation's ε₁ first rises through zero at 0.83 eV, but with an ε₂ of 31 that is too damped to count as a plasmon. The lowest zero that is sharp, or has little loss, is the plasmon at 10.71 eV.", "For light polarised across c, the ε₂ of the transitions between bands is already over 1 at 0.3 eV, the lowest energy that is looked at, so no onset is given. A clear window, in which it stays under 1 just above the plasmon, is looked for only where the plasmon lies under 5 eV.", "At 633 nm, depending on the polarisation, it reflects 57% across c and 54% along c, a contrast of 4 points by the unrounded values.", "The absorption of a small sphere of it in water has no strong, clear peak between 0.5 and 5 eV, but rises to 31 μm² per μm³ by 5 eV. The sphere's plasmon needs ε₁ near −3.5 and a small ε₂.", "From 0.41 eV to 0.83 eV, ε₁ is negative for one polarisation and positive for another. But to count as hyperbolic it has to be larger in size than ε₂ in both, and no such range is 0.05 eV wide. Within that stretch it comes nearest at 0.78 eV, where ε is −4.1 + 31i across c and 4.9 + 43i along c.", "The remaining notes are on the crystal's structure and ground state.", "The magnetic order is undecided, since the lowest states are too close to rank with confidence."]}, "run_times": {"this_property": ["r²SCAN single point with independent-particle optics (8 atoms, 768 k-points, 76 empty bands, k·p interpolation between the k-points, spin-polarised): 51 min on 4 vCPUs (AMD EPYC)."]}}